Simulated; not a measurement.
{"material": "WGe₂ on GaP(110)", "family": "semiconductors under one contact", "design": {"semiconductor": "GaP", "face": "(110)", "contact": "WGe2"}, "name": "WGe₂ on GaP(110)", "semiconductor": "GaP", "semiconductor_face": "(110)", "contact": "WGe2", "contact_structure": "MoSi₂ type", "contact_space_group": "I4/mmm", "spin": "none, so any magnetic order is left out", "terminating_element": null, "segregated_element": null, "method": "Periodic cells of alternating semiconductor and contact, each with two interfaces and its own orientation of the contact, which takes the strain. The learned potential PET-MAD chose each cell's endings and arrangement. Our DFT code then relaxed all but the semiconductor's middle in r²SCAN (PAW, 480 eV). A barrier joins r²SCAN's Fermi level to the bulk's HSE06 band edges through the electrostatic potential in that middle, with spin–orbit coupling in the valence edge. It and the interface energy are means of the cell's two interfaces. The interface energy is against the bulk semiconductor and the strained contact, whose strain energy is the learned potential's, at the chemical potentials given, which are in the middle of any range that is left free, and against the pure element for any added atoms. That with no reservoir has each cell at the potentials that favour it least, of those that the two crystals allow. A relaxation has settled once its forces are under 0.12 eV/Å and the next step promises under 0.03 eV, or once they are under 0.35 eV/Å and two steps have gained under 0.03 eV.", "check_against_measurements": {"summary": "The calculated electron barriers were compared with 84 published values, for cleanly laid metals and a few silicides on 16 semiconductors, and their difference between two semiconductors under one contact was 0.42 eV off (root mean square), or 0.38 eV without two partly finished cases. Diamond, SiC, GaN and ZnO were then set aside, as their barriers had been 0.6 to 1.2 eV off in separate checks of changing the contact, and on the other eleven it was 0.30 eV off, against 0.58 eV for predicting none, with barriers that were 0.16 eV too low on average, and nearly 0.4 eV on ZnS, ZnTe and CdTe. The difference between two contacts on one III–V crystal was worse than predicting none, and so was that between two nitrides or other such compounds on Si or Ge. On Ge, counting a later comparison, six of the seven contacts that were calculated under 0.35 eV measure 0.49 to 0.60. The ordered alloys, InAs, GaSb, AlSb, AlP, BP, BAs, BeTe, CdSe, the polar faces of CdS, compound contacts on any of these but Si and Ge, hole barriers, interface energies and the effect of changing the face are unchecked.", "properties": {"electron barrier": {"bar": "missed, with an error in a change of 0.42 eV, against a bar of 0.40 and 1.50 for predicting no change, once two partly finished cases are counted", "least_change_taken_as_resolved": "0.45 eV"}}, "failed": {"a barrier's change between two contacts on one III–V crystal": "an error in a change of 0.22 eV, against a bar of 0.40 and 0.17 for predicting no change", "a barrier's change between two nitrides or other such compounds on Si or Ge": "an error in a change of 0.36 eV, against a bar of 0.40 and 0.26 for predicting no change"}}, "notes": ["every interface is clean and at 0 K; the search lets the outer 3 to 4 Å of each crystal mix, which for a reactive metal can take up most or all of the contact, as that may be only 11 Å thick", "the search is short and can miss the lowest arrangement, and the barriers have no image lowering or band bending", "the k-mesh is shifted to leave out the zone's centre, so states at a band's very edge aren't sampled; a negative barrier means that the Fermi level lies in the band, and its size is rough", "VASP supplied the band edges' small steps from the k-mesh to the true extrema, and the spin–orbit shift"], "electron_barrier_eV": 1.34, "hole_barrier_eV": 0.89, "hse06_band_gap_eV": 2.23, "interface_energy_J_per_m2": 0.94, "interface_energy_with_no_reservoir_J_per_m2": 1.05, "values_are": "means over the cells", "cells_without_a_result": 0, "barrier_standard_error_eV": 0.08, "barrier_standard_error_is": "from the 0.14 eV by which such a contact's cells usually scatter", "chemical_potentials_against_the_elements_eV": {"Ga": -0.53, "P": -0.53, "W": 0.13, "Ge": 0.13}, "cells": [{"contact_face": "(001)", "contact_strains_percent": [0.4, -5.3], "area_angstrom2": 63.0, "formula": "Ga45Ge47P47W24", "electron_barrier_eV": 1.23, "hole_barrier_eV": 1.01, "interface_energy_J_per_m2": 0.78, "rough_electron_barriers_at_the_semiconductors_upper_and_lower_faces_from_the_field_in_its_middle_eV": [1.29, 1.16], "k_mesh": [4, 4, 1], "largest_force_eV_per_angstrom": 0.065, "relaxation_settled": true, "thickest_mixed_layer_angstrom": 0.4, "contact_atoms": 71, "contact_atoms_over_3.6_angstrom_from_the_semiconductors": 53, "structure_from_the_learned_potential": {"lattice_angstrom": [[3.854, 5.45, 0.0], [-7.707, 5.45, 0.0], [2.837, -4.008, 47.057]], "species": ["Ge", "Ge", "Ge", "Ge", "Ge", "Ge", "W", "W", "W", "W", "W", "W", "Ge", "Ge", "Ge", "Ge", "P", "Ge", "P", "P", "Ga", "Ga", "Ga", "P", "Ga", "Ga", "P", "Ga", "P", "P", "P", "P", "P", "Ga", "Ga", "Ga", "Ga", "Ga", "Ga", "P", "P", "P", "Ga", "P", "Ga", "P", "Ga", "P", "Ga", "P", "Ga", "P", "Ga", "P", "Ga", "P", "Ga", "P", "Ga", "P", "Ga", "P", "Ga", "P", "Ga", "P", "Ga", "P", "Ga", "P", "Ga", "P", "Ga", "P", "Ga", "P", "Ga", "P", "Ga", "P", "Ga", "P", "Ga", "P", "P", "P", "P", "Ga", "Ga", "Ga", "Ga", "Ga", "Ga", "P", "P", "P", "P", "Ga", "P", "Ga", "P", "Ga", "Ga", "Ga", "P", "P", "Ga", "P", "Ge", "Ge", "Ge", "Ge", "P", "Ge", "Ge", "W", "W", "W", "W", "W", "W", "Ge", "Ge", "Ge", "Ge", "Ge", "Ge", "Ge", "Ge", "Ge", "Ge", "Ge", "Ge", "W", "W", "W", "W", "W", "W", "Ge", "Ge", "Ge", "Ge", "Ge", "Ge", "Ge", "Ge", "Ge", "Ge", "Ge", "Ge", "W", "W", "W", "W", "W", "W", "Ge", "Ge", "Ge", "Ge", "Ge", "Ge"], "cartesian_positions_angstrom": [[-6.093, 6.892, -18.622], [-1.622, 7.798, -18.606], [-3.557, 5.083, -18.612], [-4.183, 9.611, -18.568], [-0.981, 3.25, -18.464], [0.968, 5.992, -18.31], [-0.55, 0.97, -17.322], [-3.296, 2.867, -17.311], [-1.364, 5.531, -17.306], [-3.854, 7.356, -17.316], [-5.797, 4.609, -17.295], [1.314, 3.664, -17.268], [-6.073, 6.926, -15.858], [-1.621, 7.723, -15.824], [-3.533, 5.021, -15.832], [-4.219, 9.702, -15.753], [-0.236, 4.322, -15.461], [-1.609, 2.399, -15.407], [-5.856, 6.659, -13.507], [-1.86, 6.996, -13.504], [-3.762, 5.563, -13.455], [-0.013, 5.52, -13.454], [-3.905, 10.676, -13.442], [1.983, 6.755, -13.364], [-5.837, 8.134, -11.609], [-1.863, 8.262, -11.545], [-3.786, 4.156, -11.568], [-1.902, 2.747, -11.514], [0.004, 4.114, -11.553], [-3.884, 9.447, -11.485], [-5.802, 6.782, -9.662], [-1.886, 6.845, -9.643], [1.936, 6.821, -9.604], [-3.821, 5.494, -9.633], [0.017, 5.456, -9.614], [-3.874, 10.876, -9.609], [-5.785, 8.158, -7.721], [-1.906, 8.192, -7.704], [-1.922, 2.738, -7.686], [-3.839, 4.112, -7.71], [0.01, 4.086, -7.696], [-3.857, 9.518, -7.688], [-3.847, 5.46, -5.774], [-1.919, 6.82, -5.783], [-7.706, 5.449, -5.774], [-5.78, 6.81, -5.785], [0.005, 5.455, -5.772], [-1.924, 1.363, -5.774], [-1.927, 8.175, -3.854], [-3.854, 4.088, -3.854], [-5.781, 8.175, -3.854], [-3.854, 9.538, -3.854], [-1.927, 2.725, -3.854], [0.0, 4.088, -3.854], [-3.854, 5.45, -1.927], [-1.927, 6.812, -1.927], [-7.708, 5.45, -1.927], [-5.781, 6.812, -1.927], [0.0, 5.45, -1.927], [-1.927, 1.362, -1.927], [-1.927, 8.175, 0.0], [-3.854, 4.088, 0.0], [-5.781, 8.175, 0.0], [-3.854, 9.538, 0.0], [-1.927, 2.725, 0.0], [0.0, 4.088, 0.0], [-3.854, 5.45, 1.927], [-1.927, 6.812, 1.927], [-7.708, 5.45, 1.927], [-5.781, 6.812, 1.927], [0.0, 5.45, 1.927], [-1.927, 1.362, 1.927], [-1.927, 8.175, 3.854], [-3.854, 4.088, 3.854], [-5.781, 8.175, 3.854], [-3.854, 9.538, 3.854], [-1.927, 2.725, 3.854], [0.0, 4.088, 3.854], [-3.853, 5.454, 5.781], [-1.928, 6.818, 5.784], [-7.713, 5.446, 5.779], [-5.785, 6.804, 5.79], [-0.003, 5.456, 5.76], [-1.93, 1.358, 5.772], [-0.006, 4.078, 7.668], [-3.871, 9.519, 7.704], [-3.848, 4.1, 7.722], [-1.933, 2.725, 7.684], [-1.922, 8.186, 7.706], [-5.797, 8.154, 7.727], [0.002, 5.449, 9.57], [-3.891, 10.86, 9.638], [-3.841, 5.483, 9.642], [1.912, 6.812, 9.609], [-1.908, 6.837, 9.643], [-5.809, 6.763, 9.667], [0.017, 4.011, 11.428], [-1.972, 2.786, 11.492], [-3.899, 9.447, 11.551], [-1.876, 8.246, 11.555], [-3.846, 4.187, 11.61], [-5.82, 8.077, 11.633], [0.031, 5.355, 13.285], [-3.986, 10.86, 13.377], [1.86, 6.826, 13.342], [-1.797, 6.773, 13.359], [-3.822, 5.52, 13.58], [-5.887, 6.718, 13.636], [-0.264, 4.352, 15.474], [-1.715, 2.356, 15.472], [-1.13, 7.333, 15.588], [2.836, 4.715, 15.635], [-2.899, 8.823, 15.842], [-3.577, 5.086, 15.993], [-6.152, 7.029, 16.033], [-3.332, 2.914, 17.422], [1.271, 3.747, 17.464], [-0.627, 1.059, 17.468], [-1.414, 5.611, 17.474], [-3.944, 7.38, 17.507], [-5.814, 4.784, 17.536], [0.903, 6.064, 18.525], [-1.042, 3.333, 18.595], [-1.665, 7.883, 18.693], [-4.238, 9.704, 18.712], [-3.585, 5.138, 18.794], [-6.174, 7.005, 18.829], [-1.312, 5.603, 20.172], [1.201, 3.834, 20.177], [-3.9, 7.436, 20.209], [-3.26, 2.854, 20.165], [-0.742, 1.078, 20.173], [-5.847, 4.691, 20.213], [-3.592, 5.155, 21.572], [-1.031, 3.341, 21.555], [-6.169, 6.981, 21.571], [-1.665, 7.881, 21.557], [0.899, 6.069, 21.563], [-4.243, 9.702, 21.557], [-1.352, 5.611, 22.889], [1.223, 3.791, 22.889], [-3.917, 7.427, 22.905], [-3.276, 2.89, 22.886], [-0.701, 1.068, 22.887], [-5.843, 4.704, 22.901], [-3.595, 5.152, 24.346], [-1.027, 3.338, 24.325], [-6.168, 6.972, 24.347], [-1.664, 7.881, 24.34], [0.902, 6.066, 24.326], [-4.238, 9.701, 24.34], [-5.845, 4.701, 25.682], [-3.278, 2.889, 25.67], [-0.707, 1.068, 25.666], [-3.918, 7.428, 25.668], [-1.351, 5.612, 25.664], [1.221, 3.794, 25.666], [-3.616, 5.189, 27.065], [-1.024, 3.344, 27.02], [-6.127, 6.953, 27.059], [-1.703, 7.887, 27.057], [0.894, 6.06, 27.022], [-4.217, 9.667, 27.056]]}, "structure_relaxed_in_r2scan": {"lattice_angstrom": [[3.854, 5.45, 0.0], [-7.707, 5.45, 0.0], [2.845, -4.018, 47.107]], "species": ["Ge", "Ge", "Ge", "Ge", "Ge", "Ge", "W", "W", "W", "W", "W", "W", "Ge", "Ge", "Ge", "Ge", "P", "Ge", "P", "P", "Ga", "Ga", "Ga", "P", "Ga", "Ga", "P", "Ga", "P", "P", "P", "P", "P", "Ga", "Ga", "Ga", "Ga", "Ga", "Ga", "P", "P", "P", "Ga", "P", "Ga", "P", "Ga", "P", "Ga", "P", "Ga", "P", "Ga", "P", "Ga", "P", "Ga", "P", "Ga", "P", "Ga", "P", "Ga", "P", "Ga", "P", "Ga", "P", "Ga", "P", "Ga", "P", "Ga", "P", "Ga", "P", "Ga", "P", "Ga", "P", "Ga", "P", "Ga", "P", "P", "P", "P", "Ga", "Ga", "Ga", "Ga", "Ga", "Ga", "P", "P", "P", "P", "Ga", "P", "Ga", "P", "Ga", "Ga", "Ga", "P", "P", "Ga", "P", "Ge", "Ge", "Ge", "Ge", "P", "Ge", "Ge", "W", "W", "W", "W", "W", "W", "Ge", "Ge", "Ge", "Ge", "Ge", "Ge", "Ge", "Ge", "Ge", "Ge", "Ge", "Ge", "W", "W", "W", "W", "W", "W", "Ge", "Ge", "Ge", "Ge", "Ge", "Ge", "Ge", "Ge", "Ge", "Ge", "Ge", "Ge", "W", "W", "W", "W", "W", "W", "Ge", "Ge", "Ge", "Ge", "Ge", "Ge"], "cartesian_positions_angstrom": [[-6.092, 6.894, -18.625], [-1.624, 7.783, -18.612], [-3.559, 5.079, -18.599], [-4.193, 9.609, -18.593], [-0.988, 3.239, -18.48], [0.966, 5.985, -18.417], [-0.548, 0.963, -17.339], [-3.311, 2.845, -17.31], [-1.364, 5.513, -17.312], [-3.846, 7.38, -17.307], [-5.82, 4.584, -17.293], [1.318, 3.672, -17.275], [-6.098, 6.956, -15.859], [-1.592, 7.663, -15.811], [-3.51, 4.931, -15.812], [-4.266, 9.759, -15.748], [-0.24, 4.302, -15.459], [-1.627, 2.351, -15.416], [-5.873, 6.648, -13.516], [-1.858, 6.994, -13.495], [-3.768, 5.567, -13.478], [-0.022, 5.505, -13.452], [-3.92, 10.659, -13.445], [1.968, 6.746, -13.36], [-5.842, 8.126, -11.617], [-1.866, 8.268, -11.541], [-3.791, 4.162, -11.578], [-1.913, 2.747, -11.522], [0.0, 4.105, -11.56], [-3.891, 9.441, -11.483], [-5.805, 6.785, -9.668], [-1.887, 6.846, -9.649], [1.93, 6.822, -9.612], [-3.825, 5.493, -9.642], [0.013, 5.451, -9.622], [-3.879, 10.875, -9.612], [-5.788, 8.156, -7.727], [-1.91, 8.189, -7.71], [-1.926, 2.733, -7.693], [-3.841, 4.114, -7.718], [0.006, 4.087, -7.703], [-3.86, 9.522, -7.694], [-3.85, 5.456, -5.78], [-1.919, 6.82, -5.785], [-7.71, 5.445, -5.777], [-5.783, 6.81, -5.787], [0.004, 5.449, -5.777], [-1.925, 1.365, -5.776], [-1.927, 8.175, -3.854], [-3.854, 4.088, -3.854], [-5.781, 8.175, -3.854], [-3.854, 9.538, -3.854], [-1.927, 2.725, -3.854], [0.0, 4.088, -3.854], [-3.854, 5.45, -1.927], [-1.927, 6.812, -1.927], [-7.708, 5.45, -1.927], [-5.781, 6.812, -1.927], [0.0, 5.45, -1.927], [-1.927, 1.362, -1.927], [-1.927, 8.175, 0.0], [-3.854, 4.088, 0.0], [-5.781, 8.175, 0.0], [-3.854, 9.538, 0.0], [-1.927, 2.725, 0.0], [0.0, 4.088, 0.0], [-3.854, 5.45, 1.927], [-1.927, 6.812, 1.927], [-7.708, 5.45, 1.927], [-5.781, 6.812, 1.927], [0.0, 5.45, 1.927], [-1.927, 1.362, 1.927], [-1.927, 8.175, 3.854], [-3.854, 4.088, 3.854], [-5.781, 8.175, 3.854], [-3.854, 9.538, 3.854], [-1.927, 2.725, 3.854], [0.0, 4.088, 3.854], [-3.855, 5.458, 5.782], [-1.927, 6.826, 5.785], [-7.715, 5.445, 5.782], [-5.788, 6.813, 5.79], [-0.004, 5.46, 5.761], [-1.929, 1.365, 5.768], [-0.007, 4.098, 7.67], [-3.873, 9.531, 7.708], [-3.847, 4.115, 7.72], [-1.931, 2.738, 7.68], [-1.922, 8.198, 7.712], [-5.803, 8.168, 7.731], [0.006, 5.478, 9.568], [-3.895, 10.88, 9.639], [-3.847, 5.512, 9.635], [1.916, 6.843, 9.604], [-1.907, 6.864, 9.651], [-5.814, 6.789, 9.668], [0.03, 4.057, 11.429], [-1.966, 2.842, 11.468], [-3.902, 9.465, 11.546], [-1.871, 8.273, 11.567], [-3.847, 4.225, 11.592], [-5.826, 8.1, 11.638], [0.059, 5.398, 13.291], [-4.027, 10.888, 13.374], [1.859, 6.901, 13.307], [-1.785, 6.806, 13.378], [-3.801, 5.53, 13.594], [-5.892, 6.709, 13.635], [-0.257, 4.368, 15.455], [-1.706, 2.376, 15.457], [-1.164, 7.348, 15.614], [2.775, 4.734, 15.602], [-2.944, 8.821, 15.806], [-3.516, 4.967, 15.958], [-6.201, 7.055, 16.008], [-3.321, 2.898, 17.441], [1.274, 3.724, 17.476], [-0.621, 1.032, 17.467], [-1.432, 5.591, 17.486], [-3.935, 7.339, 17.481], [-5.801, 4.771, 17.511], [0.903, 6.043, 18.597], [-1.03, 3.309, 18.621], [-1.652, 7.857, 18.694], [-4.236, 9.684, 18.699], [-3.588, 5.107, 18.801], [-6.163, 6.979, 18.819], [-1.317, 5.587, 20.195], [1.211, 3.806, 20.193], [-3.906, 7.411, 20.218], [-3.257, 2.839, 20.188], [-0.731, 1.051, 20.188], [-5.842, 4.678, 20.223], [-3.585, 5.134, 21.584], [-1.02, 3.316, 21.568], [-6.16, 6.955, 21.582], [-1.668, 7.863, 21.556], [0.905, 6.051, 21.582], [-4.232, 9.677, 21.554], [-1.342, 5.592, 22.894], [1.228, 3.776, 22.893], [-3.911, 7.408, 22.905], [-3.272, 2.869, 22.892], [-0.7, 1.05, 22.891], [-5.84, 4.684, 22.905], [-3.588, 5.136, 24.372], [-1.022, 3.321, 24.357], [-6.165, 6.959, 24.372], [-1.658, 7.86, 24.371], [0.906, 6.048, 24.36], [-4.236, 9.684, 24.374], [-5.837, 4.684, 25.705], [-3.266, 2.865, 25.706], [-0.704, 1.048, 25.714], [-3.912, 7.411, 25.709], [-1.342, 5.593, 25.707], [1.228, 3.781, 25.701], [-3.609, 5.161, 27.069], [-1.016, 3.327, 27.038], [-6.136, 6.937, 27.068], [-1.687, 7.88, 27.067], [0.9, 6.043, 27.046], [-4.213, 9.662, 27.07]]}}, {"contact_face": "(101)", "contact_strains_percent": [0.8, -5.3], "area_angstrom2": 84.0, "formula": "Ga55Ge58P56W24", "electron_barrier_eV": 1.33, "hole_barrier_eV": 0.91, "interface_energy_J_per_m2": 1.14, "rough_electron_barriers_at_the_semiconductors_upper_and_lower_faces_from_the_field_in_its_middle_eV": [1.41, 1.25], "k_mesh": [4, 4, 1], "largest_force_eV_per_angstrom": 0.053, "relaxation_settled": true, "thickest_mixed_layer_angstrom": 0.3, "contact_atoms": 82, "contact_atoms_over_3.6_angstrom_from_the_semiconductors": 61, "structure_from_the_learned_potential": {"lattice_angstrom": [[7.707, 5.45, 0.0], [-7.707, 5.45, 0.0], [-2.08, 1.072, 42.457]], "species": ["Ge", "Ge", "Ge", "Ge", "Ge", "Ge", "W", "W", "W", "W", "W", "W", "Ge", "Ge", "Ge", "Ge", "Ge", "Ge", "Ge", "Ge", "Ge", "Ge", "Ge", "Ga", "P", "P", "Ga", "Ge", "Ga", "P", "P", "P", "Ga", "P", "P", "P", "Ga", "Ga", "Ga", "Ga", "Ga", "Ga", "Ga", "P", "P", "P", "P", "Ga", "P", "Ga", "P", "Ga", "P", "Ga", "P", "Ga", "P", "Ga", "P", "Ga", "P", "Ga", "P", "Ga", "P", "Ga", "P", "Ga", "P", "Ga", "P", "Ga", "P", "Ga", "P", "Ga", "P", "Ga", "P", "Ga", "P", "Ga", "P", "Ga", "P", "Ga", "P", "Ga", "P", "Ga", "P", "Ga", "P", "Ga", "P", "Ga", "P", "Ga", "P", "Ga", "P", "Ga", "P", "P", "P", "P", "P", "Ga", "Ga", "Ga", "Ga", "Ga", "Ga", "Ga", "Ga", "P", "P", "P", "P", "P", "P", "P", "P", "Ga", "Ga", "Ga", "Ga", "Ga", "P", "Ga", "Ga", "P", "Ga", "P", "P", "Ge", "Ge", "Ge", "Ge", "Ge", "Ge", "Ge", "Ge", "Ge", "Ge", "W", "W", "W", "W", "W", "W", "Ge", "Ge", "Ge", "Ge", "Ge", "Ge", "Ge", "Ge", "Ge", "Ge", "Ge", "Ge", "W", "W", "W", "W", "W", "W", "Ge", "Ge", "Ge", "Ge", "Ge", "Ge", "Ge", "Ge", "Ge", "Ge", "Ge", "Ge", "W", "W", "W", "W", "W", "W", "Ge", "Ge", "Ge", "Ge", "Ge", "Ge"], "cartesian_positions_angstrom": [[-1.469, 9.288, -16.764], [-2.718, 2.967, -16.714], [2.352, 6.509, -16.668], [-6.536, 5.704, -16.636], [-0.156, 4.784, -16.566], [-4.14, 7.387, -16.501], [6.428, 6.291, -15.852], [3.904, 4.488, -15.812], [1.204, 2.719, -15.755], [-0.064, 7.276, -15.76], [2.562, 8.923, -15.746], [-2.515, 5.392, -15.662], [0.275, 9.64, -14.769], [-2.434, 7.996, -14.655], [4.127, 7.071, -14.624], [-1.164, 3.167, -14.499], [1.792, 4.751, -14.355], [-4.348, 5.053, -13.844], [1.446, 7.128, -13.67], [1.74, 1.463, -13.586], [-1.228, 6.216, -13.426], [4.675, 5.034, -13.393], [7.114, 5.864, -13.074], [-1.743, 2.815, -11.797], [-3.846, 4.056, -11.712], [0.122, 4.288, -11.633], [-1.868, 7.974, -11.57], [1.885, 2.749, -11.514], [1.892, 8.215, -11.492], [-0.086, 9.541, -11.476], [3.903, 3.96, -11.423], [5.793, 6.902, -9.753], [-3.848, 5.41, -9.728], [-5.787, 6.794, -9.615], [1.938, 6.82, -9.61], [-1.908, 6.737, -9.592], [3.902, 5.5, -9.614], [0.042, 5.414, -9.592], [-0.064, 10.915, -9.577], [-1.93, 2.734, -7.75], [-1.929, 8.164, -7.701], [1.936, 8.185, -7.69], [1.953, 2.73, -7.684], [-3.86, 4.099, -7.748], [3.872, 4.106, -7.706], [-0.005, 9.536, -7.682], [0.018, 4.064, -7.683], [-3.845, 5.443, -5.79], [1.931, 6.811, -5.776], [-0.007, 0.008, -5.766], [-1.923, 6.807, -5.775], [0.005, 5.449, -5.772], [-1.928, 1.377, -5.804], [3.863, 5.456, -5.768], [1.936, 1.353, -5.776], [-1.927, 8.175, -3.854], [-3.854, 4.088, -3.854], [1.927, 2.725, -3.854], [0.0, 9.538, -3.854], [1.927, 8.175, -3.854], [0.0, 4.088, -3.854], [-1.927, 2.725, -3.854], [3.854, 4.088, -3.854], [0.0, 0.0, -1.927], [-1.927, 6.812, -1.927], [3.854, 5.45, -1.927], [1.927, 1.362, -1.927], [-3.854, 5.45, -1.927], [1.927, 6.812, -1.927], [0.0, 5.45, -1.927], [-1.927, 1.362, -1.927], [1.927, 2.725, 0.0], [0.0, 9.538, 0.0], [-1.927, 2.725, 0.0], [3.854, 4.088, 0.0], [-1.927, 8.175, 0.0], [-3.854, 4.088, 0.0], [1.927, 8.175, 0.0], [0.0, 4.088, 0.0], [3.854, 5.45, 1.927], [1.927, 1.362, 1.927], [0.0, 5.45, 1.927], [-1.927, 1.362, 1.927], [0.0, 0.0, 1.927], [-1.927, 6.812, 1.927], [-3.854, 5.45, 1.927], [1.927, 6.812, 1.927], [-1.927, 2.725, 3.854], [3.854, 4.088, 3.854], [1.927, 8.175, 3.854], [0.0, 4.088, 3.854], [1.927, 2.725, 3.854], [0.0, 9.538, 3.854], [-1.927, 8.175, 3.854], [-3.854, 4.088, 3.854], [-0.005, 5.452, 5.778], [-1.93, 1.367, 5.786], [-3.856, 5.449, 5.78], [1.923, 6.812, 5.78], [3.853, 5.454, 5.772], [1.922, 1.359, 5.776], [-0.007, 0.001, 5.777], [-1.932, 6.813, 5.785], [3.847, 4.083, 7.684], [-0.005, 4.086, 7.698], [-3.863, 4.085, 7.705], [-0.009, 9.534, 7.698], [1.92, 2.725, 7.699], [1.918, 8.173, 7.71], [-1.932, 2.726, 7.723], [-1.934, 8.17, 7.721], [3.849, 5.457, 9.593], [-0.008, 10.899, 9.618], [-0.015, 5.444, 9.626], [-3.873, 5.438, 9.637], [1.919, 6.811, 9.641], [-5.797, 6.816, 9.629], [5.77, 6.808, 9.655], [-1.938, 6.797, 9.654], [3.858, 4.05, 11.476], [0.01, 9.529, 11.535], [-0.063, 4.088, 11.553], [-3.863, 4.109, 11.585], [1.892, 2.781, 11.523], [-1.9, 8.176, 11.579], [1.928, 8.143, 11.602], [-1.967, 2.692, 11.617], [3.906, 5.351, 13.397], [-5.765, 6.827, 13.392], [-0.012, 10.898, 13.43], [-3.726, 5.593, 13.471], [1.89, 6.642, 13.469], [-0.155, 5.399, 13.513], [5.72, 6.814, 13.643], [-1.881, 7.036, 13.671], [-3.213, 3.563, 14.934], [4.756, 3.743, 15.293], [2.187, 8.027, 15.327], [-0.521, 3.902, 15.51], [1.294, 2.128, 15.514], [0.548, 9.915, 15.606], [-1.31, 7.254, 16.319], [5.085, 6.412, 16.325], [-4.016, 5.571, 16.309], [2.347, 4.571, 16.331], [-3.77, 7.907, 17.433], [-1.246, 9.714, 17.415], [-2.445, 3.373, 17.453], [2.732, 6.883, 17.548], [-6.263, 6.051, 17.543], [0.123, 5.272, 17.578], [-4.878, 3.94, 18.259], [-0.91, 1.352, 18.235], [0.381, 7.734, 18.309], [-2.292, 5.819, 18.398], [1.542, 3.071, 18.4], [4.157, 4.906, 18.438], [1.749, 5.572, 19.557], [-2.095, 8.291, 19.442], [4.361, 7.402, 19.488], [0.438, 10.121, 19.471], [-0.806, 3.769, 19.469], [-4.665, 6.458, 19.511], [5.818, 5.294, 20.534], [1.956, 8.014, 20.539], [0.67, 1.662, 20.554], [-3.181, 4.387, 20.518], [3.239, 3.462, 20.523], [-0.622, 6.219, 20.551], [-0.416, 8.645, 21.572], [3.446, 5.916, 21.591], [-5.554, 5.001, 21.578], [-1.686, 2.285, 21.567], [-2.984, 6.837, 21.577], [0.863, 4.094, 21.587], [1.008, 6.623, 22.597], [4.874, 3.89, 22.587], [3.591, 8.438, 22.579], [7.45, 5.71, 22.602], [-1.56, 4.812, 22.59], [2.292, 2.069, 22.607], [5.087, 6.34, 23.634], [1.22, 9.057, 23.641], [-0.068, 2.698, 23.654], [-3.926, 5.434, 23.643], [2.501, 4.507, 23.635], [-1.365, 7.251, 23.67], [-1.138, 9.691, 24.67], [2.689, 6.984, 24.658], [-6.284, 6.054, 24.748], [-2.444, 3.345, 24.668], [-3.769, 7.853, 24.702], [0.141, 5.125, 24.676]]}, "structure_relaxed_in_r2scan": {"lattice_angstrom": [[7.707, 5.45, 0.0], [-7.707, 5.45, 0.0], [-2.034, 1.062, 42.523]], "species": ["Ge", "Ge", "Ge", "Ge", "Ge", "Ge", "W", "W", "W", "W", "W", "W", "Ge", "Ge", "Ge", "Ge", "Ge", "Ge", "Ge", "Ge", "Ge", "Ge", "Ge", "Ga", "P", "P", "Ga", "Ge", "Ga", "P", "P", "P", "Ga", "P", "P", "P", "Ga", "Ga", "Ga", "Ga", "Ga", "Ga", "Ga", "P", "P", "P", "P", "Ga", "P", "Ga", "P", "Ga", "P", "Ga", "P", "Ga", "P", "Ga", "P", "Ga", "P", "Ga", "P", "Ga", "P", "Ga", "P", "Ga", "P", "Ga", "P", "Ga", "P", "Ga", "P", "Ga", "P", "Ga", "P", "Ga", "P", "Ga", "P", "Ga", "P", "Ga", "P", "Ga", "P", "Ga", "P", "Ga", "P", "Ga", "P", "Ga", "P", "Ga", "P", "Ga", "P", "Ga", "P", "P", "P", "P", "P", "Ga", "Ga", "Ga", "Ga", "Ga", "Ga", "Ga", "Ga", "P", "P", "P", "P", "P", "P", "P", "P", "Ga", "Ga", "Ga", "Ga", "Ga", "P", "Ga", "Ga", "P", "Ga", "P", "P", "Ge", "Ge", "Ge", "Ge", "Ge", "Ge", "Ge", "Ge", "Ge", "Ge", "W", "W", "W", "W", "W", "W", "Ge", "Ge", "Ge", "Ge", "Ge", "Ge", "Ge", "Ge", "Ge", "Ge", "Ge", "Ge", "W", "W", "W", "W", "W", "W", "Ge", "Ge", "Ge", "Ge", "Ge", "Ge", "Ge", "Ge", "Ge", "Ge", "Ge", "Ge", "W", "W", "W", "W", "W", "W", "Ge", "Ge", "Ge", "Ge", "Ge", "Ge"], "cartesian_positions_angstrom": [[-1.484, 9.288, -16.764], [-2.74, 2.972, -16.747], [2.322, 6.519, -16.654], [-6.557, 5.711, -16.631], [-0.181, 4.778, -16.591], [-4.16, 7.394, -16.516], [6.403, 6.261, -15.897], [3.898, 4.472, -15.84], [1.196, 2.711, -15.775], [-0.091, 7.268, -15.764], [2.566, 8.926, -15.773], [-2.537, 5.366, -15.686], [0.292, 9.614, -14.773], [-2.446, 7.973, -14.652], [4.145, 7.09, -14.62], [-1.137, 3.08, -14.497], [1.77, 4.764, -14.411], [-4.385, 5.052, -13.83], [1.377, 7.064, -13.659], [1.721, 1.476, -13.566], [-1.3, 6.176, -13.408], [4.58, 5.133, -13.366], [7.117, 5.834, -13.06], [-1.728, 2.839, -11.815], [-3.838, 4.056, -11.708], [0.13, 4.283, -11.577], [-1.875, 7.952, -11.596], [1.89, 2.756, -11.5], [1.918, 8.179, -11.525], [-0.068, 9.494, -11.501], [3.918, 3.954, -11.407], [5.798, 6.897, -9.769], [-3.841, 5.405, -9.724], [-5.776, 6.793, -9.616], [1.947, 6.82, -9.608], [-1.911, 6.743, -9.587], [3.906, 5.497, -9.613], [0.044, 5.431, -9.571], [-0.054, 10.912, -9.606], [-1.918, 2.728, -7.762], [-1.931, 8.17, -7.706], [1.944, 8.189, -7.698], [1.952, 2.725, -7.686], [-3.846, 4.096, -7.743], [3.87, 4.106, -7.7], [-0.001, 9.537, -7.695], [0.021, 4.067, -7.671], [-3.84, 5.443, -5.792], [1.931, 6.817, -5.778], [-0.004, 0.007, -5.774], [-1.92, 6.812, -5.778], [0.007, 5.451, -5.769], [-1.925, 1.376, -5.806], [3.862, 5.458, -5.77], [1.939, 1.352, -5.775], [-1.927, 8.175, -3.854], [-3.854, 4.088, -3.854], [1.927, 2.725, -3.854], [0.0, 9.538, -3.854], [1.927, 8.175, -3.854], [0.0, 4.088, -3.854], [-1.927, 2.725, -3.854], [3.854, 4.088, -3.854], [0.0, 0.0, -1.927], [-1.927, 6.812, -1.927], [3.854, 5.45, -1.927], [1.927, 1.362, -1.927], [-3.854, 5.45, -1.927], [1.927, 6.812, -1.927], [0.0, 5.45, -1.927], [-1.927, 1.362, -1.927], [1.927, 2.725, 0.0], [0.0, 9.538, 0.0], [-1.927, 2.725, 0.0], [3.854, 4.088, 0.0], [-1.927, 8.175, 0.0], [-3.854, 4.088, 0.0], [1.927, 8.175, 0.0], [0.0, 4.088, 0.0], [3.854, 5.45, 1.927], [1.927, 1.362, 1.927], [0.0, 5.45, 1.927], [-1.927, 1.362, 1.927], [0.0, 0.0, 1.927], [-1.927, 6.812, 1.927], [-3.854, 5.45, 1.927], [1.927, 6.812, 1.927], [-1.927, 2.725, 3.854], [3.854, 4.088, 3.854], [1.927, 8.175, 3.854], [0.0, 4.088, 3.854], [1.927, 2.725, 3.854], [0.0, 9.538, 3.854], [-1.927, 8.175, 3.854], [-3.854, 4.088, 3.854], [-0.008, 5.451, 5.779], [-1.934, 1.37, 5.788], [-3.86, 5.448, 5.78], [1.918, 6.814, 5.777], [3.848, 5.457, 5.77], [1.92, 1.359, 5.773], [-0.012, 0.002, 5.776], [-1.935, 6.811, 5.779], [3.842, 4.089, 7.682], [-0.01, 4.087, 7.702], [-3.871, 4.086, 7.707], [-0.019, 9.54, 7.697], [1.916, 2.727, 7.692], [1.906, 8.177, 7.704], [-1.938, 2.73, 7.728], [-1.943, 8.175, 7.706], [3.84, 5.471, 9.586], [-0.012, 10.909, 9.616], [-0.028, 5.448, 9.627], [-3.881, 5.446, 9.634], [1.907, 6.817, 9.629], [-5.805, 6.823, 9.617], [5.763, 6.82, 9.666], [-1.948, 6.803, 9.63], [3.835, 4.051, 11.45], [-0.002, 9.54, 11.525], [-0.083, 4.104, 11.566], [-3.878, 4.122, 11.592], [1.868, 2.787, 11.509], [-1.917, 8.196, 11.531], [1.912, 8.153, 11.583], [-1.985, 2.701, 11.638], [3.883, 5.313, 13.391], [-5.818, 6.844, 13.378], [-0.037, 10.871, 13.455], [-3.774, 5.621, 13.475], [1.885, 6.646, 13.445], [-0.185, 5.442, 13.528], [5.69, 6.763, 13.637], [-1.931, 7.096, 13.617], [-3.239, 3.599, 14.965], [4.717, 3.62, 15.248], [2.174, 7.993, 15.32], [-0.559, 3.928, 15.519], [1.254, 2.193, 15.493], [0.587, 9.886, 15.61], [-1.267, 7.281, 16.36], [5.082, 6.436, 16.297], [-4.015, 5.609, 16.291], [2.287, 4.55, 16.339], [-3.723, 7.894, 17.449], [-1.233, 9.721, 17.435], [-2.434, 3.4, 17.471], [2.751, 6.864, 17.536], [-6.243, 6.078, 17.544], [0.101, 5.296, 17.599], [-4.851, 3.932, 18.268], [-0.9, 1.334, 18.245], [0.404, 7.713, 18.365], [-2.286, 5.822, 18.427], [1.571, 3.065, 18.398], [4.174, 4.886, 18.429], [1.775, 5.569, 19.561], [-2.067, 8.298, 19.48], [4.384, 7.39, 19.485], [0.463, 10.133, 19.469], [-0.797, 3.76, 19.485], [-4.651, 6.471, 19.531], [5.841, 5.298, 20.563], [1.979, 8.005, 20.568], [0.691, 1.66, 20.584], [-3.167, 4.386, 20.545], [3.264, 3.459, 20.56], [-0.599, 6.211, 20.566], [-0.388, 8.648, 21.592], [3.466, 5.915, 21.614], [-5.542, 5.0, 21.59], [-1.67, 2.282, 21.591], [-2.971, 6.831, 21.605], [0.886, 4.086, 21.597], [1.026, 6.612, 22.638], [4.902, 3.885, 22.63], [3.615, 8.429, 22.621], [7.472, 5.699, 22.646], [-1.527, 4.81, 22.637], [2.314, 2.056, 22.648], [5.104, 6.341, 23.675], [1.24, 9.052, 23.661], [-0.052, 2.687, 23.672], [-3.897, 5.418, 23.66], [2.524, 4.493, 23.664], [-1.345, 7.245, 23.681], [-1.109, 9.678, 24.735], [2.702, 6.966, 24.698], [-6.262, 6.039, 24.784], [-2.41, 3.336, 24.717], [-3.741, 7.83, 24.753], [0.17, 5.108, 24.729]]}}, {"contact_face": "(101)", "contact_strains_percent": [6.9, 0.4], "area_angstrom2": 63.0, "formula": "Ga42Ge38P43W16", "electron_barrier_eV": 1.47, "hole_barrier_eV": 0.76, "interface_energy_J_per_m2": 0.91, "k_mesh": [4, 4, 1], "largest_force_eV_per_angstrom": 0.113, "relaxation_settled": true, "thickest_mixed_layer_angstrom": 0.3, "contact_atoms": 54, "contact_atoms_over_3.6_angstrom_from_the_semiconductors": 38, "structure_from_the_learned_potential": {"lattice_angstrom": [[3.854, 5.45, 0.0], [-7.707, 5.45, 0.0], [2.804, 2.068, 42.077]], "species": ["Ge", "Ge", "Ge", "Ge", "W", "W", "W", "W", "Ge", "Ge", "Ge", "Ge", "Ge", "Ge", "Ge", "Ga", "P", "P", "Ga", "Ga", "P", "P", "Ga", "P", "Ga", "P", "Ga", "Ga", "Ga", "Ga", "P", "P", "P", "Ga", "P", "Ga", "P", "Ga", "P", "Ga", "P", "Ga", "P", "Ga", "P", "Ga", "P", "Ga", "P", "Ga", "P", "Ga", "P", "Ga", "P", "Ga", "P", "Ga", "P", "Ga", "P", "Ga", "P", "Ga", "P", "Ga", "P", "Ga", "P", "Ga", "P", "Ga", "P", "Ga", "P", "P", "P", "P", "Ga", "Ga", "Ga", "Ga", "Ga", "Ga", "P", "P", "P", "P", "P", "Ga", "Ga", "P", "Ga", "P", "Ga", "Ga", "Ga", "P", "P", "Ge", "Ge", "Ge", "P", "Ge", "Ge", "Ge", "Ge", "W", "W", "W", "W", "Ge", "Ge", "Ge", "Ge", "Ge", "Ge", "Ge", "Ge", "W", "W", "W", "W", "Ge", "Ge", "Ge", "Ge", "Ge", "Ge", "Ge", "Ge", "W", "W", "W", "W", "Ge", "Ge", "Ge", "Ge"], "cartesian_positions_angstrom": [[-3.682, 6.462, -16.407], [1.085, 5.225, -16.399], [-1.746, 9.244, -16.269], [-0.864, 2.401, -16.293], [-4.307, 8.879, -15.567], [-6.278, 6.293, -15.551], [0.407, 7.729, -15.561], [-1.5, 5.032, -15.506], [1.02, 3.274, -14.524], [-2.062, 7.405, -14.24], [-3.591, 4.504, -14.055], [3.577, 5.3, -13.793], [-4.89, 6.994, -13.552], [1.592, 6.773, -13.476], [-0.184, 5.085, -13.288], [-1.935, 8.21, -11.766], [-3.822, 4.078, -11.66], [-3.788, 9.708, -11.627], [-5.631, 8.224, -11.484], [-2.01, 2.588, -11.438], [-0.051, 3.881, -11.318], [-1.918, 6.855, -9.762], [-3.822, 5.478, -9.718], [-5.728, 6.843, -9.593], [-3.818, 10.957, -9.641], [1.891, 6.741, -9.519], [-0.048, 5.42, -9.553], [-1.915, 8.178, -7.774], [-1.943, 2.709, -7.655], [-5.755, 8.203, -7.677], [-3.842, 4.101, -7.764], [-3.825, 9.558, -7.727], [-0.019, 4.064, -7.643], [-3.845, 5.446, -5.802], [-1.926, 6.828, -5.814], [-7.692, 5.452, -5.783], [-5.767, 6.814, -5.773], [-0.011, 5.456, -5.755], [-1.93, 1.344, -5.749], [-1.927, 8.175, -3.854], [-3.854, 4.088, -3.854], [-5.781, 8.175, -3.854], [-3.854, 9.538, -3.854], [-1.927, 2.725, -3.854], [0.0, 4.088, -3.854], [-3.854, 5.45, -1.927], [-1.927, 6.812, -1.927], [-7.708, 5.45, -1.927], [-5.781, 6.812, -1.927], [0.0, 5.45, -1.927], [-1.927, 1.362, -1.927], [-1.927, 8.175, 0.0], [-3.854, 4.088, 0.0], [-5.781, 8.175, 0.0], [-3.854, 9.538, 0.0], [-1.927, 2.725, 0.0], [0.0, 4.088, 0.0], [-3.854, 5.45, 1.927], [-1.927, 6.812, 1.927], [-7.708, 5.45, 1.927], [-5.781, 6.812, 1.927], [0.0, 5.45, 1.927], [-1.927, 1.362, 1.927], [-1.927, 8.175, 3.854], [-3.854, 4.088, 3.854], [-5.781, 8.175, 3.854], [-3.854, 9.538, 3.854], [-1.927, 2.725, 3.854], [0.0, 4.088, 3.854], [-3.854, 5.456, 5.766], [-1.93, 6.814, 5.776], [-7.708, 5.451, 5.784], [-5.782, 6.816, 5.786], [-0.009, 5.445, 5.776], [-1.934, 1.352, 5.783], [-3.852, 4.08, 7.678], [-0.022, 4.066, 7.692], [-3.855, 9.551, 7.726], [-1.93, 8.183, 7.694], [-5.782, 8.186, 7.711], [-1.943, 2.696, 7.721], [-3.851, 5.464, 9.571], [-0.033, 5.408, 9.622], [-3.852, 10.916, 9.661], [-1.928, 6.821, 9.617], [-5.765, 6.819, 9.638], [1.883, 6.774, 9.664], [-0.03, 3.931, 11.474], [-3.879, 4.142, 11.501], [-1.914, 8.229, 11.52], [-5.735, 8.175, 11.572], [-3.833, 9.586, 11.618], [-2.034, 2.688, 11.6], [-1.832, 6.688, 13.291], [-0.049, 5.179, 13.401], [-3.842, 11.085, 13.457], [-3.822, 5.496, 13.429], [1.77, 6.728, 13.533], [-5.729, 6.96, 13.592], [-3.48, 3.902, 15.265], [-1.166, 7.408, 15.395], [1.786, 2.972, 15.595], [-4.36, 10.358, 15.634], [-0.459, 4.268, 15.742], [1.758, 6.709, 16.03], [-3.192, 8.111, 16.41], [-4.969, 5.271, 16.562], [-2.193, 3.379, 17.546], [-0.287, 6.133, 17.567], [-5.115, 7.43, 17.834], [-3.243, 10.192, 17.831], [-0.038, 1.852, 18.322], [-2.856, 5.898, 18.42], [1.85, 4.528, 18.438], [-0.94, 8.596, 18.462], [-3.617, 8.439, 19.689], [1.235, 7.081, 19.502], [-5.571, 5.733, 19.723], [-0.718, 4.362, 19.498], [-1.35, 6.852, 20.58], [3.411, 5.516, 20.609], [-3.275, 4.123, 20.563], [1.486, 2.8, 20.607], [0.89, 5.266, 21.591], [-1.939, 9.301, 21.644], [-1.029, 2.535, 21.587], [-3.864, 6.58, 21.642], [-4.729, 9.224, 22.594], [0.148, 7.834, 22.564], [-6.645, 6.501, 22.592], [-1.787, 5.116, 22.575], [-2.404, 7.584, 23.613], [2.378, 6.258, 23.628], [-4.316, 4.849, 23.602], [0.456, 3.525, 23.608], [-0.158, 6.031, 24.616], [-3.054, 10.074, 24.587], [-2.127, 3.326, 24.613], [-4.98, 7.327, 24.638]]}, "structure_relaxed_in_r2scan": {"lattice_angstrom": [[3.854, 5.45, 0.0], [-7.707, 5.45, 0.0], [2.893, 2.028, 42.087]], "species": ["Ge", "Ge", "Ge", "Ge", "W", "W", "W", "W", "Ge", "Ge", "Ge", "Ge", "Ge", "Ge", "Ge", "Ga", "P", "P", "Ga", "Ga", "P", "P", "Ga", "P", "Ga", "P", "Ga", "Ga", "Ga", "Ga", "P", "P", "P", "Ga", "P", "Ga", "P", "Ga", "P", "Ga", "P", "Ga", "P", "Ga", "P", "Ga", "P", "Ga", "P", "Ga", "P", "Ga", "P", "Ga", "P", "Ga", "P", "Ga", "P", "Ga", "P", "Ga", "P", "Ga", "P", "Ga", "P", "Ga", "P", "Ga", "P", "Ga", "P", "Ga", "P", "P", "P", "P", "Ga", "Ga", "Ga", "Ga", "Ga", "Ga", "P", "P", "P", "P", "P", "Ga", "Ga", "P", "Ga", "P", "Ga", "Ga", "Ga", "P", "P", "Ge", "Ge", "Ge", "P", "Ge", "Ge", "Ge", "Ge", "W", "W", "W", "W", "Ge", "Ge", "Ge", "Ge", "Ge", "Ge", "Ge", "Ge", "W", "W", "W", "W", "Ge", "Ge", "Ge", "Ge", "Ge", "Ge", "Ge", "Ge", "W", "W", "W", "W", "Ge", "Ge", "Ge", "Ge"], "cartesian_positions_angstrom": [[-3.746, 6.442, -16.396], [1.068, 5.193, -16.414], [-1.767, 9.233, -16.286], [-0.86, 2.419, -16.27], [-4.296, 8.864, -15.614], [-6.332, 6.305, -15.591], [0.415, 7.672, -15.604], [-1.539, 5.041, -15.533], [1.126, 3.25, -14.442], [-2.123, 7.358, -14.243], [-3.378, 4.236, -14.003], [3.597, 5.249, -13.788], [-4.966, 6.924, -13.543], [1.592, 6.738, -13.493], [-0.168, 5.034, -13.316], [-1.952, 8.174, -11.805], [-3.837, 4.059, -11.665], [-3.805, 9.696, -11.622], [-5.661, 8.225, -11.492], [-2.014, 2.556, -11.436], [-0.071, 3.883, -11.307], [-1.927, 6.867, -9.762], [-3.821, 5.484, -9.716], [-5.734, 6.84, -9.6], [-3.823, 10.956, -9.641], [1.881, 6.732, -9.512], [-0.069, 5.424, -9.552], [-1.923, 8.181, -7.775], [-1.947, 2.706, -7.656], [-5.764, 8.202, -7.685], [-3.844, 4.099, -7.772], [-3.834, 9.56, -7.728], [-0.026, 4.065, -7.646], [-3.849, 5.445, -5.807], [-1.928, 6.831, -5.813], [-7.696, 5.452, -5.784], [-5.77, 6.819, -5.776], [-0.016, 5.454, -5.759], [-1.934, 1.346, -5.749], [-1.927, 8.175, -3.854], [-3.854, 4.088, -3.854], [-5.781, 8.175, -3.854], [-3.854, 9.538, -3.854], [-1.927, 2.725, -3.854], [0.0, 4.088, -3.854], [-3.854, 5.45, -1.927], [-1.927, 6.812, -1.927], [-7.708, 5.45, -1.927], [-5.781, 6.812, -1.927], [0.0, 5.45, -1.927], [-1.927, 1.362, -1.927], [-1.927, 8.175, 0.0], [-3.854, 4.088, 0.0], [-5.781, 8.175, 0.0], [-3.854, 9.538, 0.0], [-1.927, 2.725, 0.0], [0.0, 4.088, 0.0], [-3.854, 5.45, 1.927], [-1.927, 6.812, 1.927], [-7.708, 5.45, 1.927], [-5.781, 6.812, 1.927], [0.0, 5.45, 1.927], [-1.927, 1.362, 1.927], [-1.927, 8.175, 3.854], [-3.854, 4.088, 3.854], [-5.781, 8.175, 3.854], [-3.854, 9.538, 3.854], [-1.927, 2.725, 3.854], [0.0, 4.088, 3.854], [-3.853, 5.455, 5.767], [-1.928, 6.818, 5.777], [-7.706, 5.45, 5.786], [-5.779, 6.82, 5.786], [-0.008, 5.444, 5.779], [-1.932, 1.354, 5.783], [-3.846, 4.085, 7.679], [-0.018, 4.074, 7.7], [-3.85, 9.558, 7.73], [-1.926, 8.185, 7.698], [-5.779, 8.191, 7.711], [-1.938, 2.698, 7.72], [-3.844, 5.47, 9.572], [-0.03, 5.416, 9.633], [-3.841, 10.922, 9.668], [-1.922, 6.832, 9.624], [-5.755, 6.83, 9.636], [1.893, 6.78, 9.663], [-0.027, 3.937, 11.485], [-3.866, 4.158, 11.503], [-1.895, 8.229, 11.535], [-5.722, 8.194, 11.559], [-3.814, 9.598, 11.628], [-2.032, 2.691, 11.597], [-1.815, 6.697, 13.31], [-0.035, 5.171, 13.43], [-3.842, 11.087, 13.485], [-3.799, 5.487, 13.444], [1.772, 6.738, 13.528], [-5.717, 6.973, 13.571], [-3.523, 3.959, 15.324], [-1.173, 7.449, 15.414], [1.856, 2.942, 15.579], [-4.368, 10.4, 15.67], [-0.413, 4.261, 15.838], [1.727, 6.745, 16.03], [-3.209, 8.111, 16.436], [-5.06, 5.315, 16.558], [-2.203, 3.385, 17.58], [-0.318, 6.162, 17.607], [-5.13, 7.443, 17.883], [-3.277, 10.198, 17.873], [-0.071, 1.841, 18.428], [-2.889, 5.899, 18.403], [1.828, 4.568, 18.491], [-0.966, 8.627, 18.468], [-3.617, 8.433, 19.714], [1.185, 7.11, 19.538], [-5.57, 5.713, 19.733], [-0.769, 4.398, 19.523], [-1.384, 6.875, 20.61], [3.387, 5.526, 20.595], [-3.304, 4.128, 20.578], [1.469, 2.801, 20.598], [0.883, 5.257, 21.609], [-1.949, 9.303, 21.665], [-1.033, 2.54, 21.603], [-3.866, 6.582, 21.651], [-4.705, 9.195, 22.61], [0.148, 7.823, 22.573], [-6.615, 6.484, 22.593], [-1.771, 5.111, 22.594], [-2.389, 7.562, 23.614], [2.427, 6.212, 23.655], [-4.259, 4.823, 23.601], [0.47, 3.498, 23.585], [-0.111, 5.983, 24.627], [-3.005, 10.048, 24.589], [-2.092, 3.299, 24.606], [-4.951, 7.306, 24.649]]}}], "notes_on_the_results": {"notes": ["the search could add or remove atoms at the chemical potentials given, as if from a reservoir, and the interface energy includes what that gained; had the two crystals been their only source, with pure elements left over, the same cells would give 1.05 J/m², or less if those elements reacted in turn"]}, "run_times": ["structure search with the learned potential PET-MAD, 5 runs (100 to 193 atoms): 323 to 1,007 s each on 16 vCPUs (AMD EPYC, Intel Xeon).", "r²SCAN relaxation in our DFT code, 3 runs (139 to 193 atoms): 301 to 473 s each on 16 vCPUs (AMD EPYC).", "r²SCAN single point in our DFT code (163 atoms): 954 s on 60 vCPUs (AMD EPYC).", "r²SCAN single point in our DFT code (193 atoms): 269 s on 60 vCPUs (AMD EPYC).", "r²SCAN single point in our DFT code (139 atoms): 180 s on 16 vCPUs (AMD EPYC)."]}